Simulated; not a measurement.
{"formula": "NaMgMnCl6", "space_group": "C2/c", "property": "electric field gradients and quadrupole couplings", "method": {"name": "r²SCAN+U (U = 1.7 eV on Mn)", "program": "dft", "known_error": "In our tests on 74 crystals, none a known magnet or with a U, 83 quadrupole couplings lay typically 10% from the measured ones, but small ones can be far off, and in four salts with nearly degenerate d orbitals Fe's Mössbauer splittings were mostly 1.6 to 3 times too large."}, "notes": ["The gradients are for atoms at rest. Vzz is the tensor's principal value of largest size. A coupling is the size of eQVzz/h, for the isotope's tabulated quadrupole moment Q (Stone, IAEA, INDC(NDS)-0833, 2021). A site's number counts its element's sites in the structure's order.", "The gradients are those of the magnetic state, whose order, uneven filling of the orbitals or slight distortion can give a site a gradient or an asymmetry that the structure's symmetry forbids. Where it makes a site's atoms differ, the largest is given. An NQR line leaves out the hyperfine field of that order, which would split it.", "The remaining notes are on the crystal's structure and ground state.", "In our tests on five chlorides and bromides, the gap in r²SCAN with a U was up to 1.5 eV too narrow.", "r²SCAN+U can choose the wrong magnetic order, or give one to a crystal that really has none."], "caution": "The crystal's structure or ground state is in some doubt; see the notes after the results.", "structure": {"cell": {"a": 6.505, "b": 10.646, "c": 12.288, "beta": 92.03}, "sites": [["Na", "4a", 0, 0, 0], ["Mg", "4e", 0, 0.3166, 0.25], ["Mn", "4e", 0, 0.6593, 0.25], ["Cl", "8f", 0.1317, 0.4997, 0.8625], ["Cl", "8f", 0.1697, 0.1899, 0.8575], ["Cl", "8f", 0.1809, 0.1704, 0.3686]], "relaxed_in": "r²SCAN+U (U = 1.7 eV on Mn)", "starting_structure": "a calculated one from the Alexandria database"}, "values": {"sites": {"Na": {"Vzz_1e21_V_per_m2": -0.84, "asymmetry": 0.25, "isotope": "23Na", "quadrupole_coupling_size_MHz": 2.12, "highest_NQR_line_MHz": 1.07}, "Mg": {"Vzz_1e21_V_per_m2": 0.94, "asymmetry": 0.3, "isotope": "25Mg", "quadrupole_coupling_size_MHz": 4.51, "highest_NQR_line_MHz": 1.33}, "Mn": {"Vzz_1e21_V_per_m2": -4.43, "asymmetry": 0.0, "isotope": "55Mn", "quadrupole_coupling_size_MHz": 35.3, "highest_NQR_line_MHz": 10.6}, "Cl1": {"Vzz_1e21_V_per_m2": 14.1, "asymmetry": 0.55, "Vzz_axis": "towards a neighbouring Mn", "isotope": "35Cl", "quadrupole_coupling_size_MHz": 27.8, "highest_NQR_line_MHz": 14.6}, "Cl2": {"Vzz_1e21_V_per_m2": 14.2, "asymmetry": 0.65, "Vzz_axis": "towards a neighbouring Mn", "isotope": "35Cl", "quadrupole_coupling_size_MHz": 28.1, "highest_NQR_line_MHz": 15.0}, "Cl3": {"Vzz_1e21_V_per_m2": -6.8, "asymmetry": 0.27, "Vzz_axis": "at 83° to its shortest bond (to Mg)", "isotope": "35Cl", "quadrupole_coupling_size_MHz": 13.4, "highest_NQR_line_MHz": 6.79}}}, "ground_state": {"method": "r²SCAN+U", "program": "dft", "energy_above_hull_meV_per_atom": 6, "magnetic_order": "ferromagnetic", "kind_of_order_is_decided_in_this_method": false}, "notes_on_the_results": {"notes": ["By Löwdin's projections, Cl1's p orbital along the axis of Vzz holds 1.70 electrons, and the two across it 1.94 each on average; Cl2's p orbital along the axis of Vzz holds 1.70 electrons, and the two across it 1.94 each on average; Cl3's p orbital along the axis of Vzz holds 1.97 electrons, and the two across it 1.88 each on average. These counts move charge from anions to cations, so they compare only between sites with like neighbours, and to about 0.03 electron. In our tests such counts followed large changes of a gradient, but not always those of about 10%.", "The remaining notes are on the crystal's structure and ground state.", "The crystal's relaxation began in space group P-31c with 18 atoms in the primitive cell, and didn't keep that symmetry.", "The magnetic order is undecided, since the lowest states are too close to rank with confidence.", "The electrons with a U may settle in several states, and this is the lowest that a search found in this cell."]}, "run_times": {"this_property": ["r²SCAN+U single point with electric field gradients (18 atoms, 108 k-points, spin-polarised): 50 s on 16 vCPUs (Intel Xeon).", "r²SCAN+U single point (18 atoms, 108 k-points, spin-polarised): 63 s on 16 vCPUs (Intel Xeon).", "Together these used 30 vCPU-minutes."]}}